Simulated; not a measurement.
{"formula": "Rb2MnF5", "space_group": "P4/mmm", "property": "refractive index and optical absorption", "method": {"name": "r²SCAN+U by independent particles, moved to HSE06's gap, without excitons, local fields, phonons or spin–orbit coupling", "program": "dft", "known_error": "We have no test on magnets, and in our tests on 54 other crystals with direct gaps over 1.2 eV, it missed the refractive index measured below the gap by 3% on average."}, "notes": ["In a magnet one shift for all transitions is crude, and those within an ion's own shell, which colour many such crystals, are missing.", "The onsets share the error of HSE06's gap. In our tests on 44 magnetic insulators of 3d metals, HSE06 missed the measured gap, mostly an edge of absorption, by 0.7 eV on average, and was usually too wide.", "The remaining notes are on the crystal's structure and ground state.", "In our tests on five chlorides and bromides, the gap in r²SCAN with a U was up to 1.5 eV too narrow. We have tested no fluoride, whose gap may be several eV too narrow.", "r²SCAN+U can choose the wrong magnetic order, or give one to a crystal that really has none."], "caution": "Some of these results are doubtful; see the notes after them.", "structure": {"cell": {"a": 6.032, "c": 4.155}, "sites": [["Rb", "2e", 0, 0.5, 0.5], ["Mn", "1a", 0, 0, 0], ["F", "1b", 0, 0, 0.5], ["F", "4j", 0.2187, 0.2187, 0]], "relaxed_in": "r²SCAN+U (U = 1.7 eV on Mn)", "starting_structure": "a calculated one from the Materials Project"}, "values": {"refractive_index_at_long_wavelengths": 1.44, "electronic_permittivity": 2.07, "refractive_index_at_589_nm": 1.45, "refractive_index_at_589_nm_by_polarisation": {"across c": 1.46, "along c": 1.42}, "birefringence_at_long_wavelengths": 0.04, "birefringence_at_589_nm": 0.042, "abbe_number": 65, "onset_of_direct_absorption_at_1_per_μm_eV": 6.53, "onset_above_band_gap_eV": 2.44, "onset_of_direct_absorption_at_10_per_μm_eV": 6.85, "direct_absorption_at_589_nm_per_μm": 0, "efficiency_of_an_ideal_solar_cell_0.5_μm_thick_by_direct_absorption_percent": 0.0}, "ground_state": {"method": "r²SCAN+U", "program": "dft", "energy_above_hull_meV_per_atom": 0, "magnetic_order": "antiferromagnetic"}, "notes_on_the_results": {"notes": ["Every transition is moved up by 1.82 eV, which makes the least direct gap 4.11 eV, as in HSE06. That is also its band gap, to within 0.02 eV.", "The transition across r²SCAN+U's least direct gap is forbidden or nearly so: its Kane energy 2|p|²/m is under 0.01 eV. No transition at that point up to 3.0 eV higher has a mean Kane energy of 1 eV.", "Direct absorption that is under 1 per μm, but can still matter in a thick piece, begins at the least direct gap of 4.11 eV.", "Some polarisation reaches 1 per μm at 6.14 eV, but from 6.21 to 6.52 eV none does, and only at 7.12 eV do they all. By axis, it is first reached at 6.14 eV across c and 7.12 eV along c. In between, the strongest absorption falls back to 0.02 per μm, at 6.44 eV.", "Up to 11 eV, the mean ε₂, smoothed, has 6 peaks, of which the lowest in energy and the most prominent are 1.6 at 7.2 eV, 1.8 at 8.2 eV, 1.5 at 9.1 eV and 1.7 at 10.7 eV.", "A weaker band lies below the main absorption, and the onset at 1 per μm may be either's."]}, "run_times": {"this_property": ["HSE06 single point with band energies (16 atoms, 3×3×3 k-mesh, bands at 5 k-points, spin-polarised): 38 s on 16 vCPUs (Intel Xeon).", "r²SCAN+U single point with independent-particle optics, 2 runs (16 atoms, 5×5×5 k-mesh, spin-polarised): 31 s (1 k-point for the optics, 36 empty bands) and 9.1 min (70 empty bands) on 4 vCPUs (AMD EPYC).", "Together these used 49 vCPU-minutes."]}}